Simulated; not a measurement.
{"formula": "Cd2ZnTe3", "space_group": "Cc", "property": "piezoelectric response", "method": {"name": "r²SCAN+rVV10, from the Berry phases and stresses of strained cells, the Born charges and the vibrations at Γ, at 0 K, with the response to a field in r²SCAN", "program": "dft", "known_error": "In our tests of r²SCAN on three crystals like wurtzite, d₃₃ was 2 to 20% from the measured one, and a soft crystal's coefficients, or those whose electrons' and atoms' parts largely cancel, can be much further off."}, "notes": ["The coefficients are the independent ones of one domain, in Voigt's notation, with x along a and y in the plane of a and b. e is for a held strain, and d for a free crystal.", "The values leave out spin–orbit coupling.", "The remaining notes are on the crystal's structure and ground state.", "The gap in r²SCAN+rVV10 is typically 20 to 30% too narrow, by our tests.", "With spin–orbit coupling a gap in r²SCAN+rVV10 is usually too narrow, so it needn't be nearer the real one than the gap without."], "caution": "Some of these results are doubtful; see the notes after them.", "values": {"largest_longitudinal_e_C_per_m2": 0.07, "largest_longitudinal_d_pC_per_N": 1.5, "largest_shear_d_pC_per_N": 2.7, "size_of_hydrostatic_d_pC_per_N": 0.1, "largest_longitudinal_g_mV_m_per_N": 15.9, "largest_thickness_coupling_k2_percent": 0.1, "largest_shear_thickness_coupling_k2_percent": 0.2, "largest_clamped_film_e31f_C_per_m2": 0.07, "largest_harvesting_figure_GPa": 0.0, "e_C_per_m2": {"e11": -0.05, "e12": 0.05, "e13": 0.01, "e15": -0.03, "e24": -0.04, "e26": 0.05, "e31": -0.04, "e32": -0.02, "e33": 0.07, "e35": 0.0}, "d_pC_per_N": {"d11": -1.1, "d12": 1.1, "d13": 0.1, "d15": -1.1, "d24": -1.7, "d26": 2.2, "d31": -0.8, "d32": -0.5, "d33": 1.4, "d35": 0.1}, "elastic_constants_GPa": {"C11": 72.2, "C12": 35.0, "C13": 29.9, "C22": 72.8, "C23": 30.3, "C33": 76.0, "C44": 14.7, "C55": 14.3, "C66": 18.8, "C15": 6.5, "C25": -6.0, "C35": 0.2, "C46": -6.1}}, "structure": {"cell": {"a": 7.791, "b": 13.542, "c": 7.771, "beta": 109.16}, "sites": [["Cd", "4a", 0, 0.0845, 0], ["Cd", "4a", 0.0022, 0.2542, 0.4994], ["Zn", "4a", 0.0006, 0.4203, 0.9987], ["Te", "4a", 0.1166, 0.4253, 0.3602], ["Te", "4a", 0.1208, 0.2601, 0.8823], ["Te", "4a", 0.1423, 0.0843, 0.3832]], "relaxed_in": "r²SCAN+rVV10", "starting_structure": "a calculated one from the Alexandria database"}, "ground_state": {"method": "r²SCAN+rVV10", "program": "dft", "energy_above_hull_meV_per_atom": 4, "magnetic_order": "none"}, "notes_on_the_results": {"notes": ["The longitudinal e is largest in size along (x, y, z) = (0.01, 0.00, 1.00), at +0.07 C/m². Of that, −0.72 comes from the electrons with the atoms held, and +0.79 from the atoms' shifts, to which the vibration at 145 cm⁻¹ (52% Te and 46% Cd, by kinetic energy) gives +0.49.", "A plate's most nearly longitudinal thickness vibration has a coupling k² of up to 0.1%, with the plate's normal along (x, y, z) = (0.01, 0.00, 1.00). Along it, the static permittivity with the cell held is 10.5, and the stiffness against stretching is 76 GPa. A shear thickness vibration's k² is up to 0.2%, with the normal along b. Its motion is along (x, y, z) = (0.81, 0.00, −0.58), with an e of 0.06 C/m² in size and a stiffness at zero field of 23.2 GPa. The static permittivity along that normal is 10.6.", "In a film that its substrate holds in the plane, the transverse coefficient e₃₁,f, which is the charge on its faces for a stretch in the plane, is up to 0.07 C/m² in size, with the film's normal along (x, y, z) = (0.95, 0.00, 0.32). With that normal, e₃₁,f is +0.07 C/m² for a stretch along (x, y, z) = (0.00, 1.00, 0.00), against +0.06 for one across that. Of the +0.07, −0.65 comes from the electrons with the atoms held, and +0.72 from the atoms' shifts. The harvesting figure e₃₁,f²/ε is under 0.1 GPa.", "In size, the largest longitudinal d is 1.5 pC/N, along (x, y, z) = (−0.46, 0.82, 0.33). The largest voltage coefficient g of a plate with electrodes on its faces, which is d over the free crystal's permittivity, both along its normal, is 15.9 mV m/N, along (x, y, z) = (−0.47, 0.82, 0.33). The largest shear coefficient of any cut is 2.7 pC/N in size, with the field along b, and the shear in a plane that contains the field. The hydrostatic coefficient, which is the polarisation that an equal pressure on all sides gives, is 0.1 pC/N in size.", "No total e here reaches 0.1 C/m², and two programs' values can differ by 0.02 C/m², so e and the figures that follow from it are rough."]}, "run_times": {"this_property": ["r²SCAN+rVV10 finite-difference Γ-point phonons with their ground state (12 atoms, 4×4×4 k-mesh): 4.7 min on 16 vCPUs (AMD EPYC).", "r²SCAN DFPT permittivity and Born charges with their ground state (12 atoms, 4×4×4 k-mesh, 6×6×6 k-mesh for the density and further k-points of its own for the field's response): 3.1 min on 16 vCPUs (AMD EPYC).", "r²SCAN+rVV10 single point with Berry-phase polarisation, 9 runs (12 atoms, 5×5×5 k-mesh): 75 s to 2.4 min each on 16 vCPUs (AMD EPYC), summing to 16 min.", "Together these used 6.4 vCPU-hours."]}}